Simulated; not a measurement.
{"material": "amorphous Be₀.₈Al₀.₂O₁.₁ on Si", "family": "amorphous insulators on silicon, germanium and other cubic channels", "design": {"channel": "Si", "host": "Be", "guest": "Al", "share": 0.2, "nitrogen": 0}, "what": "one cell of amorphous Be₀.₈Al₀.₂O₁.₁", "formula": "Al14Be56O77", "method": "Quenched from the melt with the learned potential PET-MAD, which also gave the vibrations, and relaxed with its cell in r²SCAN (our DFT code). The gap with vibrations is from one snapshot, so its difference from the gap at rest is noisy. A gap is at Γ. It passes over one filled level for every 20 anions, and up to as many empty ones that are spread over fewer than ten atoms. The optical permittivity is from r²SCAN in VASP.", "check_against_measurements": {"summary": "This method failed its check, against internal photoemission from one group on 12 channels and photoemission from seven groups on silicon. Between channels, a change in the insulator's conduction edge over the channel's valence edge was 0.68 eV off (root mean square), where 0.5 was allowed and predicting no change gives 0.70. A change of insulator was 0.69 eV off for electrons, against 0.64, and 0.87 for holes, against 0.92. Without silica, both were about twice as far off as predicting no change. Against internal photoemission, the conduction edges of insulators other than silica lay 0.5 eV too low on silicon, on average, and 0.5 eV too high on germanium. Barriers for holes were 0.7 eV too high on average, and Al₂O₃'s and HfO₂'s on silicon 0.9 to 2.3 eV too high. Nine of the alloy channels weren't compared, SiGe among them. The channel's gap, which the barrier for electrons subtracts, is unchecked, as are the density, the permittivity and the bonds.", "properties": {}}, "caveats": ["By our own rule, a cell is partly crystallised if its cations' strongest Bragg peak is over half a perfect crystal's. Glassy ones have 0.15 to 0.4 of it, and some lie between.", "The hybrid's gaps of these glasses can miss those of real films by about 2 eV either way. Silica's is 9.9 eV against a measured 8.9 (Afanas'ev and Stesmans, 2000)."], "quench_ps": 15.3, "partly_crystallised": false, "density_g_cm3": 2.469, "optical_permittivity_zz": 2.599, "gap_ev": {"r2scan": 4.972, "hse06": 6.101, "dielectric_dependent_pbe0": 8.196, "dielectric_dependent_pbe0_with_vibrations": 8.062}, "cations": {"Al": {"anions_around": 4.071, "median_bond_angstrom": 1.775}, "Be": {"anions_around": 3.571, "median_bond_angstrom": 1.608}}, "largest_force_left_ev_angstrom": 0.027, "structure_from_learned_potential": {"lattice_angstrom": [[11.256, 0.0, 0.0], [0.0, 11.256, 0.0], [0.0, 0.0, 11.256]], "sites_fractional": [["O", 0.4924, 0.3498, 0.6011], ["O", 0.3226, 0.6363, 0.971], ["Be", 0.583, 0.9697, 0.9394], ["O", 0.6773, 0.4366, 0.7779], ["O", 0.1777, 0.8203, 0.5232], ["O", 0.9132, 0.3439, 0.8582], ["Al", 0.9807, 0.2794, 0.505], ["Be", 0.0973, 0.0839, 0.3414], ["Be", 0.0447, 0.7977, 0.5858], ["Be", 0.4745, 0.0448, 0.5205], ["Be", 0.0974, 0.3786, 0.0759], ["O", 0.5138, 0.6469, 0.7743], ["O", 0.0321, 0.0577, 0.2269], ["O", 0.1055, 0.2985, 0.9452], ["Be", 0.3827, 0.7008, 0.7045], ["Be", 0.4505, 0.1683, 0.3004], ["O", 0.024, 0.9034, 0.692], ["O", 0.7131, 0.2756, 0.9743], ["Be", 0.1644, 0.2376, 0.8422], ["Be", 0.4741, 0.2428, 0.1258], ["O", 0.2843, 0.2464, 0.7813], ["O", 0.9186, 0.6643, 0.1694], ["O", 0.3888, 0.4417, 0.8427], ["Be", 0.794, 0.1308, 0.6375], ["Al", 0.6223, 0.3238, 0.6804], ["O", 0.7518, 0.0155, 0.6993], ["O", 0.0479, 0.6548, 0.6354], ["O", 0.6098, 0.0203, 0.517], ["O", 0.0178, 0.4865, 0.019], ["Al", 0.9487, 0.1684, 0.1511], ["Al", 0.2696, 0.4705, 0.7373], ["O", 0.4831, 0.1683, 0.438], ["Al", 0.274, 0.5684, 0.1028], ["O", 0.7039, 0.2247, 0.5944], ["O", 0.762, 0.8124, 0.2848], ["O", 0.4757, 0.2412, 0.9923], ["Be", 0.1249, 0.6399, 0.7541], ["O", 0.7365, 0.6526, 0.8518], ["O", 0.2899, 0.2548, 0.512], ["Be", 0.5319, 0.5846, 0.1549], ["O", 0.2311, 0.6392, 0.3854], ["Al", 0.0374, 0.0587, 0.6671], ["Be", 0.9802, 0.2245, 0.9035], ["O", 0.2699, 0.628, 0.7513], ["Be", 0.421, 0.2357, 0.5463], ["Be", 0.9325, 0.9659, 0.9937], ["O", 0.8853, 0.4433, 0.5963], ["O", 0.6902, 0.6103, 0.6144], ["Be", 0.1405, 0.0311, 0.8734], ["O", 0.3302, 0.8056, 0.2687], ["O", 0.0664, 0.9489, 0.9448], ["Be", 0.6654, 0.7415, 0.5932], ["Be", 0.6089, 0.1987, 0.9285], ["Be", 0.2913, 0.1093, 0.7095], ["O", 0.9308, 0.1572, 0.6061], ["Be", 0.6911, 0.1643, 0.2396], ["O", 0.3885, 0.2733, 0.2265], ["O", 0.1894, 0.0644, 0.6055], ["Al", 0.0246, 0.4967, 0.6284], ["Be", 0.9597, 0.3856, 0.2752], ["O", 0.115, 0.732, 0.8555], ["O", 0.9753, 0.8439, 0.4663], ["O", 0.6891, 0.068, 0.9337], ["O", 0.3019, 0.4685, 0.586], ["O", 0.3801, 0.9394, 0.4892], ["Be", 0.9081, 0.5732, 0.2942], ["O", 0.5509, 0.9312, 0.0732], ["Be", 0.6793, 0.9358, 0.5978], ["Al", 0.4525, 0.5776, 0.9017], ["O", 0.6147, 0.4911, 0.2217], ["Be", 0.0948, 0.8594, 0.4031], ["Be", 0.5412, 0.795, 0.7761], ["Be", 0.045, 0.7108, 0.1808], ["Be", 0.4478, 0.734, 0.2803], ["Be", 0.2627, 0.7172, 0.8686], ["O", 0.0828, 0.8203, 0.2659], ["O", 0.1867, 0.9853, 0.3851], ["Be", 0.2389, 0.9482, 0.5266], ["O", 0.7747, 0.5063, 0.0236], ["O", 0.5286, 0.7727, 0.3963], ["Be", 0.0126, 0.925, 0.1992], ["Be", 0.5085, 0.0259, 0.1603], ["Be", 0.732, 0.4711, 0.1575], ["O", 0.2526, 0.4267, 0.3511], ["Al", 0.4164, 0.2896, 0.8592], ["Be", 0.7622, 0.3127, 0.3999], ["Be", 0.2619, 0.7094, 0.5023], ["O", 0.0231, 0.3022, 0.1741], ["Be", 0.6315, 0.7758, 0.3066], ["O", 0.9231, 0.1268, 0.9926], ["Be", 0.4708, 0.8081, 0.5224], ["O", 0.7524, 0.8276, 0.5397], ["Be", 0.6953, 0.6192, 0.9833], ["Be", 0.8286, 0.7842, 0.151], ["Al", 0.7819, 0.528, 0.517], ["Be", 0.7435, 0.9701, 0.8291], ["Be", 0.7492, 0.7831, 0.9043], ["O", 0.166, 0.6585, 0.1608], ["O", 0.0962, 0.3834, 0.5448], ["O", 0.0282, 0.5063, 0.3225], ["Al", 0.7729, 0.3976, 0.9018], ["O", 0.0691, 0.1383, 0.8052], ["Be", 0.5071, 0.101, 0.7502], ["O", 0.553, 0.2278, 0.7926], ["O", 0.9148, 0.8941, 0.1133], ["O", 0.8608, 0.8835, 0.8839], ["O", 0.4686, 0.5016, 0.4164], ["O", 0.1068, 0.4789, 0.772], ["O", 0.3741, 0.809, 0.8101], ["Be", 0.9087, 0.5319, 0.091], ["Al", 0.3326, 0.9417, 0.3362], ["Be", 0.3561, 0.5315, 0.3427], ["O", 0.4204, 0.1107, 0.6444], ["Be", 0.3697, 0.942, 0.8331], ["Be", 0.2147, 0.7315, 0.2689], ["Be", 0.5889, 0.4711, 0.3569], ["O", 0.2317, 0.4183, 0.1158], ["Al", 0.0119, 0.8467, 0.8388], ["Be", 0.1953, 0.1658, 0.5071], ["O", 0.3934, 0.5817, 0.2121], ["O", 0.8536, 0.463, 0.2146], ["O", 0.701, 0.1979, 0.367], ["Be", 0.154, 0.526, 0.3507], ["O", 0.2602, 0.0199, 0.8177], ["Be", 0.6301, 0.1516, 0.4743], ["O", 0.8454, 0.6274, 0.4115], ["O", 0.5649, 0.1526, 0.1856], ["O", 0.7277, 0.7539, 0.0472], ["O", 0.3786, 0.7145, 0.5686], ["O", 0.5591, 0.7282, 0.1938], ["O", 0.4048, 0.0393, 0.2493], ["Be", 0.6662, 0.5837, 0.7521], ["O", 0.4819, 0.0163, 0.8508], ["O", 0.5575, 0.5807, 0.0131], ["Be", 0.2326, 0.3794, 0.4978], ["O", 0.6938, 0.428, 0.4351], ["Be", 0.6076, 0.809, 0.0942], ["Be", 0.2854, 0.3597, 0.2301], ["O", 0.639, 0.8619, 0.8578], ["O", 0.5645, 0.8274, 0.6388], ["O", 0.0842, 0.1799, 0.4321], ["O", 0.8971, 0.3142, 0.3821], ["O", 0.7949, 0.1536, 0.1584], ["Al", 0.8388, 0.7854, 0.4214], ["Be", 0.4324, 0.4554, 0.5388], ["Be", 0.776, 0.153, 0.0161], ["Be", 0.0284, 0.421, 0.8963]]}, "structure_after_r2scan": {"lattice_angstrom": [[11.332, -0.032, -0.026], [-0.032, 11.216, -0.105], [-0.026, -0.105, 11.188]], "sites_fractional": [["O", 0.4937, 0.3504, 0.6036], ["O", 0.3156, 0.6412, 0.9787], ["Be", 0.5843, 0.9667, 0.9352], ["O", 0.6876, 0.4328, 0.7767], ["O", 0.1771, 0.8227, 0.5213], ["O", 0.9134, 0.3385, 0.8585], ["Al", 0.9855, 0.2712, 0.4989], ["Be", 0.1048, 0.0817, 0.3335], ["Be", 0.0469, 0.7951, 0.5854], ["Be", 0.4757, 0.045, 0.5201], ["Be", 0.0972, 0.3759, 0.076], ["O", 0.4873, 0.685, 0.7893], ["O", 0.0376, 0.056, 0.2197], ["O", 0.1055, 0.2955, 0.9464], ["Be", 0.3616, 0.7213, 0.7219], ["Be", 0.4511, 0.1673, 0.3009], ["O", 0.0273, 0.9014, 0.6925], ["O", 0.7122, 0.2764, 0.9789], ["Be", 0.1669, 0.2391, 0.8414], ["Be", 0.4739, 0.2433, 0.1249], ["O", 0.2813, 0.271, 0.7747], ["O", 0.9194, 0.663, 0.1702], ["O", 0.3967, 0.4529, 0.8414], ["Be", 0.7969, 0.1303, 0.634], ["Al", 0.6234, 0.3208, 0.6802], ["O", 0.7571, 0.0161, 0.6974], ["O", 0.0508, 0.6537, 0.6331], ["O", 0.6099, 0.0202, 0.5175], ["O", 0.0175, 0.4837, 0.0201], ["Al", 0.9501, 0.1661, 0.1502], ["Al", 0.2688, 0.4665, 0.7394], ["O", 0.4852, 0.1686, 0.4385], ["Al", 0.274, 0.5644, 0.1055], ["O", 0.7062, 0.2237, 0.5929], ["O", 0.7605, 0.8119, 0.284], ["O", 0.4736, 0.2456, 0.9904], ["Be", 0.1185, 0.633, 0.7587], ["O", 0.7413, 0.6526, 0.8492], ["O", 0.2906, 0.2529, 0.5094], ["Be", 0.533, 0.5832, 0.1533], ["O", 0.2346, 0.6376, 0.3903], ["Al", 0.0373, 0.0561, 0.6642], ["Be", 0.9812, 0.2212, 0.9013], ["O", 0.2601, 0.6252, 0.7586], ["Be", 0.4209, 0.2364, 0.5465], ["Be", 0.9356, 0.9661, 0.9934], ["O", 0.8816, 0.452, 0.6006], ["O", 0.6909, 0.6092, 0.6134], ["Be", 0.1401, 0.039, 0.875], ["O", 0.3316, 0.8022, 0.2675], ["O", 0.0703, 0.9511, 0.9434], ["Be", 0.6666, 0.7401, 0.5869], ["Be", 0.6073, 0.2004, 0.93], ["Be", 0.2905, 0.1212, 0.7075], ["O", 0.9328, 0.1529, 0.599], ["Be", 0.6916, 0.1633, 0.2359], ["O", 0.3888, 0.2707, 0.2275], ["O", 0.19, 0.0654, 0.6061], ["Al", 0.0239, 0.4954, 0.6259], ["Be", 0.9588, 0.3848, 0.2755], ["O", 0.0947, 0.7189, 0.8659], ["O", 0.9765, 0.8437, 0.4647], ["O", 0.6861, 0.07, 0.9317], ["O", 0.3022, 0.4678, 0.5864], ["O", 0.3817, 0.9402, 0.4888], ["Be", 0.9077, 0.572, 0.2935], ["O", 0.5527, 0.928, 0.0689], ["Be", 0.681, 0.9355, 0.5958], ["Al", 0.446, 0.5936, 0.9047], ["O", 0.6137, 0.4888, 0.2192], ["Be", 0.0955, 0.8598, 0.4027], ["Be", 0.5625, 0.7966, 0.7695], ["Be", 0.0468, 0.7055, 0.1838], ["Be", 0.447, 0.7278, 0.2797], ["Be", 0.2414, 0.7194, 0.8791], ["O", 0.0855, 0.8194, 0.2647], ["O", 0.192, 0.9864, 0.3824], ["Be", 0.2424, 0.9484, 0.5274], ["O", 0.7745, 0.5076, 0.0225], ["O", 0.528, 0.7648, 0.4001], ["Be", 0.0171, 0.9221, 0.1954], ["Be", 0.5112, 0.0243, 0.1568], ["Be", 0.7314, 0.4683, 0.156], ["O", 0.2509, 0.425, 0.3502], ["Al", 0.4185, 0.3001, 0.8574], ["Be", 0.7627, 0.3097, 0.4005], ["Be", 0.2598, 0.7098, 0.51], ["O", 0.0234, 0.3012, 0.1751], ["Be", 0.6304, 0.7741, 0.3089], ["O", 0.9223, 0.1247, 0.9903], ["Be", 0.4696, 0.8049, 0.5265], ["O", 0.7546, 0.8267, 0.5376], ["Be", 0.6953, 0.6191, 0.981], ["Be", 0.8293, 0.784, 0.1507], ["Al", 0.7827, 0.5277, 0.5124], ["Be", 0.7479, 0.972, 0.8275], ["Be", 0.7563, 0.7848, 0.9048], ["O", 0.165, 0.6475, 0.1706], ["O", 0.0945, 0.3802, 0.5428], ["O", 0.0267, 0.5066, 0.325], ["Al", 0.7766, 0.3929, 0.9048], ["O", 0.0665, 0.1398, 0.8016], ["Be", 0.5037, 0.0977, 0.7517], ["O", 0.5526, 0.2268, 0.7933], ["O", 0.9166, 0.892, 0.112], ["O", 0.8643, 0.8858, 0.8837], ["O", 0.4686, 0.4986, 0.4183], ["O", 0.1019, 0.4751, 0.7714], ["O", 0.3119, 0.8254, 0.8188], ["Be", 0.9091, 0.5306, 0.0903], ["Al", 0.336, 0.9398, 0.3346], ["Be", 0.3559, 0.5297, 0.3463], ["O", 0.4184, 0.1142, 0.6454], ["Be", 0.3543, 0.9502, 0.841], ["Be", 0.2179, 0.7266, 0.2738], ["Be", 0.5872, 0.4681, 0.3556], ["O", 0.2331, 0.4135, 0.1147], ["Al", 0.0129, 0.845, 0.839], ["Be", 0.1976, 0.1616, 0.5027], ["O", 0.395, 0.5801, 0.2147], ["O", 0.8526, 0.4602, 0.2134], ["O", 0.7011, 0.194, 0.3653], ["Be", 0.1534, 0.5255, 0.3502], ["O", 0.2646, 0.0539, 0.8314], ["Be", 0.6309, 0.1504, 0.4734], ["O", 0.8429, 0.6275, 0.4084], ["O", 0.5664, 0.1531, 0.1796], ["O", 0.7288, 0.7539, 0.046], ["O", 0.3723, 0.7243, 0.5815], ["O", 0.5591, 0.7283, 0.1939], ["O", 0.4109, 0.0357, 0.2488], ["Be", 0.7051, 0.5708, 0.7456], ["O", 0.4814, 0.0024, 0.8432], ["O", 0.5575, 0.5847, 0.0108], ["Be", 0.2321, 0.3781, 0.4974], ["O", 0.6933, 0.4258, 0.432], ["Be", 0.6084, 0.8062, 0.0932], ["Be", 0.2846, 0.3558, 0.2299], ["O", 0.6506, 0.8635, 0.8548], ["O", 0.5705, 0.8293, 0.6356], ["O", 0.0887, 0.1775, 0.4252], ["O", 0.8967, 0.3124, 0.3826], ["O", 0.797, 0.1517, 0.158], ["Al", 0.8406, 0.786, 0.4187], ["Be", 0.4322, 0.4556, 0.5422], ["Be", 0.7754, 0.1523, 0.0156], ["Be", 0.0283, 0.4187, 0.8949]]}, "run_times": ["r²SCAN and HSE06 on the channel's crystal in our DFT code (8 atoms): 26 s on 16 vCPUs (Intel Xeon).", "melt, quench and vibrations of the glass with PET-MAD, 6 runs (147 atoms): 2,526 to 6,368 s each on 4 vCPUs (AMD EPYC).", "r²SCAN relaxation of the glass in our DFT code, 6 runs (147 atoms): 114 to 233 s each on 16 vCPUs (AMD EPYC).", "levels of the glass in our DFT code, once with HSE06 and twice with dielectric-dependent PBE0, 6 runs (147 atoms): 139 to 283 s each on 16 vCPUs (AMD EPYC, Intel Xeon).", "melt and quench of the insulator on the channel with PET-MAD, 10 runs (272 atoms): 1,223 to 3,339 s each on 16 vCPUs (AMD EPYC, Intel Xeon).", "r²SCAN relaxation of the stack in our DFT code, 10 runs (272 atoms): 116 to 390 s each on 16 vCPUs (AMD EPYC, Intel Xeon)."]}